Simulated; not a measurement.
{"formula": "LaCoB3O7", "space_group": "Cmme", "property": "surface energy and band edges", "of": {"face": "(0 2 1)", "terminations": ["O, with 2 Co at 0.15 Å beneath it as cut", "BO3, with B at 0.35 Å beneath it as cut"]}, "method": {"name": "r²SCAN+U (U = 2.3 eV on Co) on a slab, with HSE06 for the band edges that are marked so", "program": "dft", "known_error": "Magnets with a gap are untested, and on ten faces of other crystals ionisation energies were on average 0.8 eV too low in r²SCAN and 0.4 eV off in HSE06, and up to 1.7 and 1.1 too low. No slab in those tests had a U."}, "notes": ["The slab was started in the crystal's magnetic order, and no other was tried at the face.", "The band edges are the crystal's own, and leave out the face's states in the gap, which either side may hold.", "The moments are sizes, for each element's outermost atoms, however deep those lie. Each is within a sphere whose radius is about 0.4 of its atom's shortest bond, so a change in that bond at the face changes the value by that alone.", "The slab's two sides differ, so its energy and stress are their means, and any pair of numbers is in the order of the terminations.", "The slab is bare and stoichiometric. A learned potential (PET-OMat) chose its cut and starting positions, from which r²SCAN+U relaxed it, with its middle held. A reconstruction may have been missed.", "The remaining notes are on the crystal's structure and ground state.", "In our tests on oxides, the gap in r²SCAN with a U missed measured ones by 0.5 eV on average, and was about as often too wide as too narrow.", "r²SCAN+U can choose the wrong magnetic order, or give one to a crystal that really has none."], "caution": "Some of these results are doubtful; see the notes after them.", "structure": {"cell": {"a": 8.038, "b": 11.854, "c": 4.652}, "sites": [["La", "4e", 0.25, 0.25, 0], ["Co", "4c", 0, 0, 0], ["B", "4b", 0.25, 0, 0.5], ["B", "8m", 0, 0.1352, 0.4601], ["O", "4g", 0, 0.25, 0.3262], ["O", "8m", 0, 0.14, 0.7624], ["O", "16o", 0.1476, 0.0764, 0.321]], "relaxed_in": "r²SCAN+U (U = 2.3 eV on Co)", "starting_structure": "a guess, made by putting other elements into another crystal's structure, and relaxing or resizing it with learned potentials", "slab": {"atoms": 144, "thickness_A": 22.0, "surface_cell": {"a": 8.04, "b": 8.54, "gamma": 61.9}}}, "values": {"mean_surface_energy_J_per_m2": 1.28, "ionisation_energy_eV": [5.78, 5.98], "electron_affinity_eV": [2.68, 2.88], "ionisation_energy_hse06_eV": [6.31, 6.57], "electron_affinity_hse06_eV": [2.14, 2.4], "empty_surface_states_below_conduction_bottom_eV": 0.39, "mean_tensile_surface_stress_averaged_over_directions_N_per_m": 0.3, "outer_atoms_move_out_from_slab_middle_A": [{"O": 0.17}, {"B": -0.22, "O": -0.06}], "moment_within_spheres_of_topmost_atoms_μB": [{"Co": 2.42}, {"Co": 2.56}], "their_moment_within_spheres_in_the_crystal_μB": [{"Co": 2.56}, {"Co": 2.56}]}, "ground_state": {"method": "r²SCAN+U", "program": "dft", "energy_above_hull_meV_per_atom": 0, "magnetic_order": "antiferromagnetic"}, "notes_on_the_results": {"notes": ["Relaxing moves O atoms by up to 2.2 Å, so the values are of a face that has rearranged, and may no longer end as it was cut.", "In HSE06 the crystal and the slab may have their open shells in different states, so its band edges are less sure.", "The cut breaks 9.9 La–O (2.64 to 2.67 Å), 8.3 Co–O (1.99 to 2.11 Å) and 5.0 B–O (1.41 to 1.50 Å) bonds per nm², for the two new faces together.", "In the slab's middle, the orbitals that have a U started from the crystal's own filling. Near its faces they went on from a thinner slab's, which had started from that too. The free atoms were slightly shaken. Some or all of the outer Co ions ended in another filling than the crystal's. The outer ions' other fillings weren't searched, and one may lie lower."]}, "run_times": {"this_property": ["The learned potential PET-OMat, first guess at the structure, which DFT may not use (48 atoms): 13 s on 4 vCPUs (AMD EPYC).", "The learned potential PET-OMat, screening and relaxations of candidate slabs, 5 runs: from 2.5 min (at most 96 atoms, 1 face) to 11 min (at most 200 atoms, 7 faces) on 16 vCPUs (AMD EPYC), summing to 31 min.", "r²SCAN+U relaxation in a fixed cell, 5 runs (spin-polarised): from 46 s (48 atoms, 36 k-points, 5 steps) to 24 min (192 atoms, 4 k-points, cell with vacuum, 8 steps) on 16 vCPUs, summing to 34 min.", "r²SCAN+U relaxation in a fixed cell (288 atoms, 4 k-points, spin-polarised, cell with vacuum, 6 steps): 30 min on 32 vCPUs (Intel Xeon).", "r²SCAN+U single point, 16 runs (spin-polarised): from 11 s (48 atoms, 36 k-points) to 8.9 min (144 atoms, 9 k-points, cell with vacuum) on 16 vCPUs, summing to 52 min.", "r²SCAN+U single point, 2 runs (144 atoms, 49 k-points, spin-polarised, cell with vacuum): 15 to 46 min each on 32 vCPUs.", "r²SCAN+U single point with band energies, 4 runs (spin-polarised): from 6 s (48 atoms, 16 k-points, bands at 1 k-point) to 14 min (288 atoms, 4 k-points, bands at 14 k-points, cell with vacuum) on 16 vCPUs, summing to 23 min.", "HSE06 single point with band energies (48 atoms, 16 k-points, bands at 1 k-point, spin-polarised): 27 s on 16 vCPUs (AMD EPYC).", "HSE06 single point, 2 runs (spin-polarised, cell with vacuum): 1.8 h (192 atoms, 1 k-point) and 2.9 h (96 atoms, 4 k-points) on 32 vCPUs (Intel Xeon).", "Together these used 236 vCPU-hours.", "These runs were for 5 cuts of its faces together."]}}